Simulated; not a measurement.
{"material": "amorphous Ba₀.₇Nb₀.₃O₁.₄₅ on GaN", "family": "amorphous insulators on GaN and silicon carbide", "design": {"channel": "GaN", "host": "Ba", "guest": "Nb", "share": 0.3, "nitrogen": 0}, "what": "one periodic stack of amorphous Ba₀.₇Nb₀.₃O₁.₄₅ and GaN(0001), with two interfaces", "formula": "Ba28Ga120Nb12H18N120O67", "method": "Quenched from the melt with the learned potential PET-MAD, and partly relaxed in r²SCAN with the channel's inner planes held. The barriers use this stack's line-up, HSE06 edges for the channel, and dielectric-dependent PBE0 edges for the vibrating glass. The channel is two mirrored halves, whose backs are capped with hydrogen and face each other across a gap.", "check_against_measurements": {"summary": "Barriers for holes were compared with 18 photoemission values from three groups, mostly of simple oxides on GaN. A change of insulator within one group's values was 0.63 eV off, against 1.03 eV for predicting no change, but among the metal oxides alone it was hardly better than predicting no change. Barriers for electrons failed the same check (1.6 eV off, no better than no change), and oxynitrides, the interface's own dipole and the other properties are unchecked.", "properties": {"barrier for holes": {"bar": "missed, with an error in a change of 0.63 eV, where 0.5 was allowed and predicting no change gives 1.03", "least_change_taken_as_resolved": "0.65 eV"}}, "failed": {"barrier for electrons": "an error in a change of 1.63 eV, against a bar of 0.50 and 1.60 for predicting no change"}}, "known_limit": "Against 12 measured cases on GaN and SiC, ten of this method's conduction edges were within about 0.8 eV, as often high as low. MgO's was about 3 eV too low, and that of an oxide of Al and Ti 1.5 eV too high. So a change in the barrier for electrons between insulators was no better than predicting none.", "caveats": ["By our own rule, a cell is partly crystallised if its cations' strongest Bragg peak is over half a perfect crystal's. Glassy ones have 0.15 to 0.4 of it, and some lie between.", "The hybrid's gaps of these glasses can miss those of real films by about 2 eV either way. Silica's is 9.9 eV against a measured 8.9 (Afanas'ev and Stesmans, 2000), and MgO's barriers on GaN are 2.3 eV for holes and 0.1 for electrons, against a measured 1.2 and 2.8 (Supardan and colleagues, 2019)."], "quench_ps": 13.8, "partly_crystallised": false, "strongest_bragg_peak_of_the_cations": 0.221, "barriers_ev": {"electrons": 1.708, "holes": 0.214}, "r2scan_gap_at_one_k_point_ev": 1.723, "largest_force_left_ev_angstrom": 0.128, "structure_from_learned_potential": {"lattice_angstrom": [[9.567, 5.524, 0.0], [-9.567, 5.524, 0.0], [0.0, 0.0, 52.009]], "sites_fractional": [["Ga", 0.995, 0.4985, 0.5413], ["Ga", 0.1696, 0.8295, 0.5442], ["Ga", 0.9984, 0.0015, 0.543], ["Ga", 0.1636, 0.3359, 0.5427], ["Ga", 0.3461, 0.6701, 0.5427], ["Ga", 0.3322, 0.1698, 0.5424], ["Ga", 0.5147, 0.5025, 0.5357], ["Ga", 0.668, 0.842, 0.5331], ["Ga", 0.4972, 0.0088, 0.5311], ["Ga", 0.6646, 0.3534, 0.5373], ["Ga", 0.8212, 0.6524, 0.5396], ["Ga", 0.8217, 0.1705, 0.5423], ["N", 0.1726, 0.6645, 0.5296], ["N", 0.3254, 0.9998, 0.5275], ["N", 0.1647, 0.168, 0.529], ["N", 0.3411, 0.5015, 0.5286], ["N", 0.5009, 0.8414, 0.5262], ["N", 0.4919, 0.3286, 0.5249], ["N", 0.6704, 0.6777, 0.5256], ["N", 0.8341, 0.0088, 0.5279], ["N", 0.663, 0.1795, 0.5268], ["N", 0.837, 0.5023, 0.5248], ["N", 0.9959, 0.8271, 0.5309], ["N", 0.9942, 0.3309, 0.5287], ["Ga", 0.1671, 0.6664, 0.4914], ["Ga", 0.3283, 0.9999, 0.4893], ["Ga", 0.1668, 0.1678, 0.4911], ["Ga", 0.3325, 0.4992, 0.4904], ["Ga", 0.498, 0.8316, 0.488], ["Ga", 0.498, 0.3309, 0.4883], ["Ga", 0.6679, 0.6671, 0.4879], ["Ga", 0.8369, 0.0039, 0.4896], ["Ga", 0.6697, 0.1707, 0.4887], ["Ga", 0.8351, 0.5006, 0.4884], ["Ga", 0.0, 0.8328, 0.4915], ["Ga", 1.0, 0.3336, 0.4909], ["N", 0.0, 0.5, 0.4772], ["N", 0.1667, 0.8333, 0.4772], ["N", 0.0, 0.0, 0.4772], ["N", 0.1667, 0.3333, 0.4772], ["N", 0.3333, 0.6667, 0.4772], ["N", 0.3333, 0.1667, 0.4772], ["N", 0.5, 0.5, 0.4772], ["N", 0.6667, 0.8333, 0.4772], ["N", 0.5, 0.0, 0.4772], ["N", 0.6667, 0.3333, 0.4772], ["N", 0.8333, 0.6667, 0.4772], ["N", 0.8333, 0.1667, 0.4772], ["Ga", 0.0, 0.5, 0.4396], ["Ga", 0.1667, 0.8333, 0.4396], ["Ga", 0.0, 0.0, 0.4396], ["Ga", 0.1667, 0.3333, 0.4396], ["Ga", 0.3333, 0.6667, 0.4396], ["Ga", 0.3333, 0.1667, 0.4396], ["Ga", 0.5, 0.5, 0.4396], ["Ga", 0.6667, 0.8333, 0.4396], ["Ga", 0.5, 0.0, 0.4396], ["Ga", 0.6667, 0.3333, 0.4396], ["Ga", 0.8333, 0.6667, 0.4396], ["Ga", 0.8333, 0.1667, 0.4396], ["N", 0.1667, 0.6667, 0.4273], ["N", 0.3333, 1.0, 0.4273], ["N", 0.1667, 0.1667, 0.4273], ["N", 0.3333, 0.5, 0.4273], ["N", 0.5, 0.8333, 0.4273], ["N", 0.5, 0.3333, 0.4273], ["N", 0.6667, 0.6667, 0.4273], ["N", 0.8333, 1.0, 0.4273], ["N", 0.6667, 0.1667, 0.4273], ["N", 0.8333, 0.5, 0.4273], ["N", 0.0, 0.8333, 0.4273], ["N", 1.0, 0.3333, 0.4273], ["Ga", 0.1667, 0.6667, 0.3897], ["Ga", 0.3333, 1.0, 0.3897], ["Ga", 0.1667, 0.1667, 0.3897], ["Ga", 0.3333, 0.5, 0.3897], ["Ga", 0.5, 0.8333, 0.3897], ["Ga", 0.5, 0.3333, 0.3897], ["Ga", 0.6667, 0.6667, 0.3897], ["Ga", 0.8333, 1.0, 0.3897], ["Ga", 0.6667, 0.1667, 0.3897], ["Ga", 0.8333, 0.5, 0.3897], ["Ga", 0.0, 0.8333, 0.3897], ["Ga", 1.0, 0.3333, 0.3897], ["N", 0.0, 0.5, 0.3774], ["N", 0.1667, 0.8333, 0.3774], ["N", 0.0, 0.0, 0.3774], ["N", 0.1667, 0.3333, 0.3774], ["N", 0.3333, 0.6667, 0.3774], ["N", 0.3333, 0.1667, 0.3774], ["N", 0.5, 0.5, 0.3774], ["N", 0.6667, 0.8333, 0.3774], ["N", 0.5, 0.0, 0.3774], ["N", 0.6667, 0.3333, 0.3774], ["N", 0.8333, 0.6667, 0.3774], ["N", 0.8333, 0.1667, 0.3774], ["Ga", 0.0, 0.5, 0.3397], ["Ga", 0.1667, 0.8333, 0.3397], ["Ga", 0.0, 0.0, 0.3397], ["Ga", 0.1667, 0.3333, 0.3397], ["Ga", 0.3333, 0.6667, 0.3397], ["Ga", 0.3333, 0.1667, 0.3397], ["Ga", 0.5, 0.5, 0.3397], ["Ga", 0.6667, 0.8333, 0.3397], ["Ga", 0.5, 0.0, 0.3397], ["Ga", 0.6667, 0.3333, 0.3397], ["Ga", 0.8333, 0.6667, 0.3397], ["Ga", 0.8333, 0.1667, 0.3397], ["N", 0.1667, 0.6667, 0.3274], ["N", 0.3333, 1.0, 0.3274], ["N", 0.1667, 0.1667, 0.3274], ["N", 0.3333, 0.5, 0.3274], ["N", 0.5, 0.8333, 0.3274], ["N", 0.5, 0.3333, 0.3274], ["N", 0.6667, 0.6667, 0.3274], ["N", 0.8333, 1.0, 0.3274], ["N", 0.6667, 0.1667, 0.3274], ["N", 0.8333, 0.5, 0.3274], ["N", 0.0, 0.8333, 0.3274], ["N", 1.0, 0.3333, 0.3274], ["H", 0.3333, 1.0, 0.3078], ["H", 0.1667, 0.1667, 0.3078], ["H", 0.3333, 0.5, 0.3078], ["H", 0.5, 0.8333, 0.3078], ["H", 0.6667, 0.6667, 0.3078], ["H", 0.6667, 0.1667, 0.3078], ["H", 0.8333, 0.5, 0.3078], ["H", 0.0, 0.8333, 0.3078], ["H", 1.0, 0.3333, 0.3078], ["Ga", 0.0017, 0.5021, 0.0007], ["Ga", 0.1778, 0.8379, 0.0005], ["Ga", 0.9828, 0.9756, 0.0009], ["Ga", 0.1618, 0.3302, 0.9998], ["Ga", 0.3365, 0.6659, 0.9996], ["Ga", 0.33, 0.1721, 0.9976], ["Ga", 0.5106, 0.5167, 0.0024], ["Ga", 0.6543, 0.805, 0.998], ["Ga", 0.5044, 0.0043, 0.0011], ["Ga", 0.6669, 0.348, 0.9984], ["Ga", 0.8473, 0.688, 0.0024], ["Ga", 0.8319, 0.1644, 0.9992], ["N", 0.171, 0.6668, 0.0122], ["N", 0.34, 0.0095, 0.012], ["N", 0.1529, 0.1576, 0.0107], ["N", 0.3298, 0.4972, 0.0121], ["N", 0.5017, 0.8324, 0.0113], ["N", 0.4969, 0.339, 0.0118], ["N", 0.6793, 0.6689, 0.0163], ["N", 0.8206, 0.9896, 0.0102], ["N", 0.6704, 0.1763, 0.0108], ["N", 0.8391, 0.5105, 0.0113], ["N", 0.0183, 0.8375, 0.0156], ["N", 0.9962, 0.3321, 0.0122], ["Ga", 0.1674, 0.6671, 0.0498], ["Ga", 0.3337, 0.0017, 0.0496], ["Ga", 0.1651, 0.1651, 0.049], ["Ga", 0.3323, 0.4995, 0.0499], ["Ga", 0.5007, 0.8329, 0.0495], ["Ga", 0.4994, 0.3335, 0.0494], ["Ga", 0.6682, 0.6674, 0.052], ["Ga", 0.831, 0.9981, 0.0491], ["Ga", 0.6677, 0.1687, 0.0492], ["Ga", 0.8338, 0.5014, 0.0495], ["Ga", 0.0024, 0.8338, 0.0517], ["Ga", 0.9996, 0.333, 0.0499], ["N", 0.0, 0.5, 0.0622], ["N", 0.1667, 0.8333, 0.0622], ["N", 0.0, 0.0, 0.0622], ["N", 0.1667, 0.3333, 0.0622], ["N", 0.3333, 0.6667, 0.0622], ["N", 0.3333, 0.1667, 0.0622], ["N", 0.5, 0.5, 0.0622], ["N", 0.6667, 0.8333, 0.0622], ["N", 0.5, 0.0, 0.0622], ["N", 0.6667, 0.3333, 0.0622], ["N", 0.8333, 0.6667, 0.0622], ["N", 0.8333, 0.1667, 0.0622], ["Ga", 0.0, 0.5, 0.0999], ["Ga", 0.1667, 0.8333, 0.0999], ["Ga", 0.0, 0.0, 0.0999], ["Ga", 0.1667, 0.3333, 0.0999], ["Ga", 0.3333, 0.6667, 0.0999], ["Ga", 0.3333, 0.1667, 0.0999], ["Ga", 0.5, 0.5, 0.0999], ["Ga", 0.6667, 0.8333, 0.0999], ["Ga", 0.5, 0.0, 0.0999], ["Ga", 0.6667, 0.3333, 0.0999], ["Ga", 0.8333, 0.6667, 0.0999], ["Ga", 0.8333, 0.1667, 0.0999], ["N", 0.1667, 0.6667, 0.1122], ["N", 0.3333, 1.0, 0.1122], ["N", 0.1667, 0.1667, 0.1122], ["N", 0.3333, 0.5, 0.1122], ["N", 0.5, 0.8333, 0.1122], ["N", 0.5, 0.3333, 0.1122], ["N", 0.6667, 0.6667, 0.1122], ["N", 0.8333, 1.0, 0.1122], ["N", 0.6667, 0.1667, 0.1122], ["N", 0.8333, 0.5, 0.1122], ["N", 0.0, 0.8333, 0.1122], ["N", 1.0, 0.3333, 0.1122], ["Ga", 0.1667, 0.6667, 0.1498], ["Ga", 0.3333, 1.0, 0.1498], ["Ga", 0.1667, 0.1667, 0.1498], ["Ga", 0.3333, 0.5, 0.1498], ["Ga", 0.5, 0.8333, 0.1498], ["Ga", 0.5, 0.3333, 0.1498], ["Ga", 0.6667, 0.6667, 0.1498], ["Ga", 0.8333, 1.0, 0.1498], ["Ga", 0.6667, 0.1667, 0.1498], ["Ga", 0.8333, 0.5, 0.1498], ["Ga", 0.0, 0.8333, 0.1498], ["Ga", 1.0, 0.3333, 0.1498], ["N", 0.0, 0.5, 0.1621], ["N", 0.1667, 0.8333, 0.1621], ["N", 0.0, 0.0, 0.1621], ["N", 0.1667, 0.3333, 0.1621], ["N", 0.3333, 0.6667, 0.1621], ["N", 0.3333, 0.1667, 0.1621], ["N", 0.5, 0.5, 0.1621], ["N", 0.6667, 0.8333, 0.1621], ["N", 0.5, 0.0, 0.1621], ["N", 0.6667, 0.3333, 0.1621], ["N", 0.8333, 0.6667, 0.1621], ["N", 0.8333, 0.1667, 0.1621], ["Ga", 0.0, 0.5, 0.1997], ["Ga", 0.1667, 0.8333, 0.1997], ["Ga", 0.0, 0.0, 0.1997], ["Ga", 0.1667, 0.3333, 0.1997], ["Ga", 0.3333, 0.6667, 0.1997], ["Ga", 0.3333, 0.1667, 0.1997], ["Ga", 0.5, 0.5, 0.1997], ["Ga", 0.6667, 0.8333, 0.1997], ["Ga", 0.5, 0.0, 0.1997], ["Ga", 0.6667, 0.3333, 0.1997], ["Ga", 0.8333, 0.6667, 0.1997], ["Ga", 0.8333, 0.1667, 0.1997], ["N", 0.1667, 0.6667, 0.2121], ["N", 0.3333, 1.0, 0.2121], ["N", 0.1667, 0.1667, 0.2121], ["N", 0.3333, 0.5, 0.2121], ["N", 0.5, 0.8333, 0.2121], ["N", 0.5, 0.3333, 0.2121], ["N", 0.6667, 0.6667, 0.2121], ["N", 0.8333, 1.0, 0.2121], ["N", 0.6667, 0.1667, 0.2121], ["N", 0.8333, 0.5, 0.2121], ["N", 0.0, 0.8333, 0.2121], ["N", 1.0, 0.3333, 0.2121], ["H", 0.3333, 1.0, 0.2317], ["H", 0.1667, 0.1667, 0.2317], ["H", 0.3333, 0.5, 0.2317], ["H", 0.5, 0.8333, 0.2317], ["H", 0.6667, 0.6667, 0.2317], ["H", 0.6667, 0.1667, 0.2317], ["H", 0.8333, 0.5, 0.2317], ["H", 0.0, 0.8333, 0.2317], ["H", 1.0, 0.3333, 0.2317], ["Ba", 0.3083, 0.9059, 0.7628], ["Nb", 0.0978, 0.4966, 0.6639], ["O", 0.3437, 0.1405, 0.7827], ["O", 0.2137, 0.8446, 0.5783], ["O", 0.6407, 0.4111, 0.91], ["Ba", 0.7041, 0.2753, 0.6928], ["O", 0.8317, 0.2443, 0.7344], ["O", 0.1971, 0.8449, 0.9649], ["O", 0.0305, 0.845, 0.7714], ["Ba", 0.5391, 0.2189, 0.8127], ["O", 0.1315, 0.2405, 0.8359], ["O", 0.9956, 0.0739, 0.7779], ["O", 0.5193, 0.5758, 0.7275], ["Nb", 0.5903, 0.4099, 0.8756], ["Ba", 0.521, 0.9925, 0.5992], ["O", 0.1661, 0.3701, 0.5771], ["O", 0.6892, 0.3848, 0.7369], ["O", 0.3183, 0.4587, 0.7641], ["O", 0.9644, 0.4486, 0.7712], ["Nb", 0.3623, 0.8913, 0.9415], ["O", 0.8537, 0.1722, 0.9629], ["O", 0.9878, 0.0112, 0.5772], ["O", 0.3723, 0.1951, 0.5764], ["Ba", 0.4045, 0.2798, 0.7392], ["O", 0.7384, 0.4766, 0.8535], ["O", 0.0112, 0.5112, 0.964], ["O", 0.294, 0.891, 0.8215], ["O", 0.4834, 0.4976, 0.8782], ["Nb", 0.9441, 0.8304, 0.8712], ["Ba", 0.651, 0.2117, 0.934], ["Ba", 0.1315, 0.0313, 0.8126], ["Ba", 0.4758, 0.5594, 0.6762], ["O", 0.3212, 0.6835, 0.9624], ["Ba", 0.0915, 0.4028, 0.7287], ["O", 0.6625, 0.5023, 0.562], ["Ba", 0.2158, 0.2648, 0.8765], ["O", 0.5586, 0.1972, 0.6328], ["O", 0.6289, 0.7613, 0.7673], ["Ba", 0.7507, 0.4124, 0.6077], ["O", 0.0261, 0.1556, 0.919], ["Ba", 0.7719, 0.651, 0.7449], ["O", 0.5613, 0.4473, 0.6354], ["Ba", 0.3053, 0.8939, 0.6898], ["O", 0.3516, 0.0273, 0.9232], ["O", 0.3691, 0.7111, 0.7896], ["Ba", 0.5578, 0.7612, 0.8766], ["O", 0.0041, 0.5167, 0.6912], ["Ba", 0.8458, 0.6071, 0.9388], ["O", 0.107, 0.9919, 0.8825], ["Ba", 0.1082, 0.9926, 0.938], ["Ba", 0.6898, 0.975, 0.7247], ["O", 0.7527, 0.1441, 0.5752], ["O", 0.4538, 0.3095, 0.683], ["O", 0.9483, 0.5017, 0.5747], ["O", 0.6677, 0.3915, 0.9646], ["Ba", 0.0667, 0.5278, 0.8713], ["Ba", 0.9549, 0.1839, 0.6044], ["Nb", 0.166, 0.5791, 0.9414], ["Ba", 0.1299, 0.1396, 0.681], ["O", 0.3119, 0.1958, 0.9637], ["O", 0.9814, 0.4148, 0.6353], ["Ba", 0.3125, 0.9351, 0.875], ["Ba", 0.4086, 0.4347, 0.595], ["O", 0.5057, 0.9969, 0.9651], ["O", 0.3658, 0.7236, 0.7347], ["Nb", 0.4447, 0.6409, 0.754], ["O", 0.7209, 0.4258, 0.788], ["O", 0.4587, 0.2266, 0.8659], ["O", 0.8541, 0.8627, 0.8444], ["Nb", 0.4352, 0.2509, 0.648], ["O", 0.142, 0.5768, 0.8241], ["O", 0.832, 0.7544, 0.8999], ["O", 0.3138, 0.7059, 0.8625], ["O", 0.1304, 0.1896, 0.7316], ["O", 0.1522, 0.3592, 0.9642], ["O", 0.5312, 0.8503, 0.8334], ["Nb", 0.9997, 0.2734, 0.9389], ["O", 0.8948, 0.9049, 0.7273], ["Nb", 0.7778, 0.9752, 0.6586], ["O", 0.1549, 0.7066, 0.9202], ["Ba", 0.7366, 0.9496, 0.8012], ["O", 0.1972, 0.9894, 0.7288], ["O", 0.8892, 0.8233, 0.9737], ["Ba", 0.1261, 0.3663, 0.7972], ["O", 0.6571, 0.8202, 0.678], ["O", 0.6824, 0.1531, 0.7818], ["O", 0.8383, 0.1212, 0.6817], ["O", 0.92, 0.3567, 0.9194], ["Ba", 0.1753, 0.6112, 0.5985], ["Ba", 0.4259, 0.4273, 0.9419], ["O", 0.1867, 0.407, 0.6793], ["Nb", 0.7755, 0.3232, 0.7619], ["O", 0.5186, 0.0508, 0.7119], ["Ba", 0.9415, 0.6178, 0.8071], ["O", 0.695, 0.0041, 0.6304], ["O", 0.4532, 0.851, 0.9161], ["O", 0.0304, 0.7329, 0.8598], ["O", 0.4114, 0.6977, 0.5757], ["O", 0.1935, 0.4616, 0.9193], ["O", 0.9436, 0.9901, 0.6464], ["Ba", 0.1623, 0.0052, 0.607], ["O", 0.5493, 0.6409, 0.9739], ["Nb", 0.333, 0.7462, 0.8239], ["Nb", 0.0499, 0.0052, 0.7472], ["O", 0.2414, 0.6672, 0.6527], ["O", 0.2924, 0.0547, 0.6566], ["O", 0.2843, 0.261, 0.6317]]}, "structure_after_r2scan": {"lattice_angstrom": [[9.567, 5.524, 0.0], [-9.567, 5.524, 0.0], [0.0, 0.0, 52.009]], "sites_fractional": [["Ga", 0.9952, 0.4971, 0.5411], ["Ga", 0.1706, 0.8272, 0.5437], ["Ga", 0.9993, 0.9993, 0.5426], ["Ga", 0.1649, 0.3345, 0.5425], ["Ga", 0.3465, 0.6687, 0.5422], ["Ga", 0.3323, 0.1674, 0.5419], ["Ga", 0.5146, 0.5016, 0.5366], ["Ga", 0.6677, 0.8404, 0.5341], ["Ga", 0.4982, 0.0081, 0.5323], ["Ga", 0.6644, 0.352, 0.5379], ["Ga", 0.8215, 0.6517, 0.5396], ["Ga", 0.8227, 0.1682, 0.5422], ["N", 0.1726, 0.6622, 0.5291], ["N", 0.3265, 0.9982, 0.5272], ["N", 0.1651, 0.1666, 0.5286], ["N", 0.3411, 0.4999, 0.5284], ["N", 0.5018, 0.841, 0.5262], ["N", 0.4927, 0.3285, 0.525], ["N", 0.6701, 0.6764, 0.5258], ["N", 0.8343, 0.0063, 0.5278], ["N", 0.6639, 0.1787, 0.527], ["N", 0.8364, 0.501, 0.525], ["N", 0.9968, 0.8254, 0.5304], ["N", 0.9951, 0.3294, 0.5286], ["Ga", 0.1671, 0.6659, 0.4913], ["Ga", 0.3291, 0.9998, 0.4895], ["Ga", 0.1668, 0.1676, 0.4911], ["Ga", 0.3329, 0.499, 0.4906], ["Ga", 0.4984, 0.8321, 0.4883], ["Ga", 0.4983, 0.3312, 0.4886], ["Ga", 0.6678, 0.6671, 0.4882], ["Ga", 0.8365, 0.0033, 0.4899], ["Ga", 0.6692, 0.1706, 0.4891], ["Ga", 0.8349, 0.5004, 0.4886], ["Ga", 0.0001, 0.8323, 0.4915], ["Ga", 0.0, 0.3334, 0.491], ["N", 0.0, 0.5, 0.4772], ["N", 0.1667, 0.8333, 0.4772], ["N", 0.0, 0.0, 0.4772], ["N", 0.1667, 0.3333, 0.4772], ["N", 0.3333, 0.6667, 0.4772], ["N", 0.3333, 0.1667, 0.4772], ["N", 0.5, 0.5, 0.4772], ["N", 0.6667, 0.8333, 0.4772], ["N", 0.5, 0.0, 0.4772], ["N", 0.6667, 0.3333, 0.4772], ["N", 0.8333, 0.6667, 0.4772], ["N", 0.8333, 0.1667, 0.4772], ["Ga", 0.0, 0.5, 0.4396], ["Ga", 0.1667, 0.8333, 0.4396], ["Ga", 0.0, 0.0, 0.4396], ["Ga", 0.1667, 0.3333, 0.4396], ["Ga", 0.3333, 0.6667, 0.4396], ["Ga", 0.3333, 0.1667, 0.4396], ["Ga", 0.5, 0.5, 0.4396], ["Ga", 0.6667, 0.8333, 0.4396], ["Ga", 0.5, 0.0, 0.4396], ["Ga", 0.6667, 0.3333, 0.4396], ["Ga", 0.8333, 0.6667, 0.4396], ["Ga", 0.8333, 0.1667, 0.4396], ["N", 0.1667, 0.6667, 0.4273], ["N", 0.3333, 1.0, 0.4273], ["N", 0.1667, 0.1667, 0.4273], ["N", 0.3333, 0.5, 0.4273], ["N", 0.5, 0.8333, 0.4273], ["N", 0.5, 0.3333, 0.4273], ["N", 0.6667, 0.6667, 0.4273], ["N", 0.8333, 1.0, 0.4273], ["N", 0.6667, 0.1667, 0.4273], ["N", 0.8333, 0.5, 0.4273], ["N", 0.0, 0.8333, 0.4273], ["N", 1.0, 0.3333, 0.4273], ["Ga", 0.1667, 0.6667, 0.3897], ["Ga", 0.3333, 1.0, 0.3897], ["Ga", 0.1667, 0.1667, 0.3897], ["Ga", 0.3333, 0.5, 0.3897], ["Ga", 0.5, 0.8333, 0.3897], ["Ga", 0.5, 0.3333, 0.3897], ["Ga", 0.6667, 0.6667, 0.3897], ["Ga", 0.8333, 1.0, 0.3897], ["Ga", 0.6667, 0.1667, 0.3897], ["Ga", 0.8333, 0.5, 0.3897], ["Ga", 0.0, 0.8333, 0.3897], ["Ga", 1.0, 0.3333, 0.3897], ["N", 0.0, 0.5, 0.3774], ["N", 0.1667, 0.8333, 0.3774], ["N", 0.0, 0.0, 0.3774], ["N", 0.1667, 0.3333, 0.3774], ["N", 0.3333, 0.6667, 0.3774], ["N", 0.3333, 0.1667, 0.3774], ["N", 0.5, 0.5, 0.3774], ["N", 0.6667, 0.8333, 0.3774], ["N", 0.5, 0.0, 0.3774], ["N", 0.6667, 0.3333, 0.3774], ["N", 0.8333, 0.6667, 0.3774], ["N", 0.8333, 0.1667, 0.3774], ["Ga", 0.0, 0.5, 0.3397], ["Ga", 0.1667, 0.8333, 0.3397], ["Ga", 0.0, 0.0, 0.3397], ["Ga", 0.1667, 0.3333, 0.3397], ["Ga", 0.3333, 0.6667, 0.3397], ["Ga", 0.3333, 0.1667, 0.3397], ["Ga", 0.5, 0.5, 0.3397], ["Ga", 0.6667, 0.8333, 0.3397], ["Ga", 0.5, 0.0, 0.3397], ["Ga", 0.6667, 0.3333, 0.3397], ["Ga", 0.8333, 0.6667, 0.3397], ["Ga", 0.8333, 0.1667, 0.3397], ["N", 0.1667, 0.6667, 0.3274], ["N", 0.3333, 1.0, 0.3274], ["N", 0.1667, 0.1667, 0.3274], ["N", 0.3333, 0.5, 0.3274], ["N", 0.5, 0.8333, 0.3274], ["N", 0.5, 0.3333, 0.3274], ["N", 0.6667, 0.6667, 0.3274], ["N", 0.8333, 1.0, 0.3274], ["N", 0.6667, 0.1667, 0.3274], ["N", 0.8333, 0.5, 0.3274], ["N", 0.0, 0.8333, 0.3274], ["N", 1.0, 0.3333, 0.3274], ["H", 0.3333, 1.0, 0.3078], ["H", 0.1667, 0.1667, 0.3078], ["H", 0.3333, 0.5, 0.3078], ["H", 0.5, 0.8333, 0.3078], ["H", 0.6667, 0.6667, 0.3078], ["H", 0.6667, 0.1667, 0.3078], ["H", 0.8333, 0.5, 0.3078], ["H", 0.0, 0.8333, 0.3078], ["H", 1.0, 0.3333, 0.3078], ["Ga", 0.9984, 0.4985, 0.0004], ["Ga", 0.1769, 0.8342, 0.0002], ["Ga", 0.9833, 0.9743, 0.0005], ["Ga", 0.1595, 0.3278, 0.9995], ["Ga", 0.3337, 0.6618, 0.9996], ["Ga", 0.3289, 0.1686, 0.9971], ["Ga", 0.5113, 0.5146, 0.0016], ["Ga", 0.6537, 0.8029, 0.9974], ["Ga", 0.5027, 0.9997, 0.0007], ["Ga", 0.6656, 0.3443, 0.9981], ["Ga", 0.847, 0.6863, 0.0018], ["Ga", 0.831, 0.1612, 0.9993], ["N", 0.1686, 0.6627, 0.0122], ["N", 0.3392, 0.0062, 0.0118], ["N", 0.153, 0.1562, 0.0106], ["N", 0.3298, 0.4945, 0.0118], ["N", 0.5002, 0.8281, 0.0113], ["N", 0.4957, 0.3366, 0.0115], ["N", 0.6789, 0.6675, 0.016], ["N", 0.8208, 0.9869, 0.0102], ["N", 0.6687, 0.1725, 0.0107], ["N", 0.837, 0.5083, 0.0113], ["N", 0.0177, 0.8357, 0.0154], ["N", 0.9946, 0.3299, 0.0123], ["Ga", 0.1669, 0.6665, 0.0498], ["Ga", 0.3336, 0.0014, 0.0494], ["Ga", 0.1649, 0.1649, 0.0489], ["Ga", 0.3324, 0.4991, 0.0497], ["Ga", 0.5005, 0.8324, 0.0494], ["Ga", 0.499, 0.3334, 0.0492], ["Ga", 0.6681, 0.6673, 0.0517], ["Ga", 0.8309, 0.9976, 0.049], ["Ga", 0.6672, 0.1682, 0.0491], ["Ga", 0.8335, 0.5015, 0.0494], ["Ga", 0.0023, 0.8336, 0.0514], ["Ga", 0.9994, 0.3329, 0.0498], ["N", 0.0, 0.5, 0.0622], ["N", 0.1667, 0.8333, 0.0622], ["N", 0.0, 0.0, 0.0622], ["N", 0.1667, 0.3333, 0.0622], ["N", 0.3333, 0.6667, 0.0622], ["N", 0.3333, 0.1667, 0.0622], ["N", 0.5, 0.5, 0.0622], ["N", 0.6667, 0.8333, 0.0622], ["N", 0.5, 0.0, 0.0622], ["N", 0.6667, 0.3333, 0.0622], ["N", 0.8333, 0.6667, 0.0622], ["N", 0.8333, 0.1667, 0.0622], ["Ga", 0.0, 0.5, 0.0999], ["Ga", 0.1667, 0.8333, 0.0999], ["Ga", 0.0, 0.0, 0.0999], ["Ga", 0.1667, 0.3333, 0.0999], ["Ga", 0.3333, 0.6667, 0.0999], ["Ga", 0.3333, 0.1667, 0.0999], ["Ga", 0.5, 0.5, 0.0999], ["Ga", 0.6667, 0.8333, 0.0999], ["Ga", 0.5, 0.0, 0.0999], ["Ga", 0.6667, 0.3333, 0.0999], ["Ga", 0.8333, 0.6667, 0.0999], ["Ga", 0.8333, 0.1667, 0.0999], ["N", 0.1667, 0.6667, 0.1122], ["N", 0.3333, 1.0, 0.1122], ["N", 0.1667, 0.1667, 0.1122], ["N", 0.3333, 0.5, 0.1122], ["N", 0.5, 0.8333, 0.1122], ["N", 0.5, 0.3333, 0.1122], ["N", 0.6667, 0.6667, 0.1122], ["N", 0.8333, 1.0, 0.1122], ["N", 0.6667, 0.1667, 0.1122], ["N", 0.8333, 0.5, 0.1122], ["N", 0.0, 0.8333, 0.1122], ["N", 1.0, 0.3333, 0.1122], ["Ga", 0.1667, 0.6667, 0.1498], ["Ga", 0.3333, 1.0, 0.1498], ["Ga", 0.1667, 0.1667, 0.1498], ["Ga", 0.3333, 0.5, 0.1498], ["Ga", 0.5, 0.8333, 0.1498], ["Ga", 0.5, 0.3333, 0.1498], ["Ga", 0.6667, 0.6667, 0.1498], ["Ga", 0.8333, 1.0, 0.1498], ["Ga", 0.6667, 0.1667, 0.1498], ["Ga", 0.8333, 0.5, 0.1498], ["Ga", 0.0, 0.8333, 0.1498], ["Ga", 1.0, 0.3333, 0.1498], ["N", 0.0, 0.5, 0.1621], ["N", 0.1667, 0.8333, 0.1621], ["N", 0.0, 0.0, 0.1621], ["N", 0.1667, 0.3333, 0.1621], ["N", 0.3333, 0.6667, 0.1621], ["N", 0.3333, 0.1667, 0.1621], ["N", 0.5, 0.5, 0.1621], ["N", 0.6667, 0.8333, 0.1621], ["N", 0.5, 0.0, 0.1621], ["N", 0.6667, 0.3333, 0.1621], ["N", 0.8333, 0.6667, 0.1621], ["N", 0.8333, 0.1667, 0.1621], ["Ga", 0.0, 0.5, 0.1997], ["Ga", 0.1667, 0.8333, 0.1997], ["Ga", 0.0, 0.0, 0.1997], ["Ga", 0.1667, 0.3333, 0.1997], ["Ga", 0.3333, 0.6667, 0.1997], ["Ga", 0.3333, 0.1667, 0.1997], ["Ga", 0.5, 0.5, 0.1997], ["Ga", 0.6667, 0.8333, 0.1997], ["Ga", 0.5, 0.0, 0.1997], ["Ga", 0.6667, 0.3333, 0.1997], ["Ga", 0.8333, 0.6667, 0.1997], ["Ga", 0.8333, 0.1667, 0.1997], ["N", 0.1667, 0.6667, 0.2121], ["N", 0.3333, 1.0, 0.2121], ["N", 0.1667, 0.1667, 0.2121], ["N", 0.3333, 0.5, 0.2121], ["N", 0.5, 0.8333, 0.2121], ["N", 0.5, 0.3333, 0.2121], ["N", 0.6667, 0.6667, 0.2121], ["N", 0.8333, 1.0, 0.2121], ["N", 0.6667, 0.1667, 0.2121], ["N", 0.8333, 0.5, 0.2121], ["N", 0.0, 0.8333, 0.2121], ["N", 1.0, 0.3333, 0.2121], ["H", 0.3333, 1.0, 0.2317], ["H", 0.1667, 0.1667, 0.2317], ["H", 0.3333, 0.5, 0.2317], ["H", 0.5, 0.8333, 0.2317], ["H", 0.6667, 0.6667, 0.2317], ["H", 0.6667, 0.1667, 0.2317], ["H", 0.8333, 0.5, 0.2317], ["H", 0.0, 0.8333, 0.2317], ["H", 1.0, 0.3333, 0.2317], ["Ba", 0.3847, 0.9403, 0.7615], ["Nb", 0.1066, 0.4772, 0.6631], ["O", 0.3606, 0.1499, 0.7835], ["O", 0.2164, 0.8364, 0.5774], ["O", 0.627, 0.3887, 0.9094], ["Ba", 0.7109, 0.2438, 0.6926], ["O", 0.843, 0.225, 0.7339], ["O", 0.1962, 0.8319, 0.9649], ["O", 0.0763, 0.8368, 0.7701], ["Ba", 0.566, 0.2688, 0.8117], ["O", 0.1095, 0.2068, 0.8363], ["O", 0.0068, 0.0386, 0.7772], ["O", 0.5268, 0.5576, 0.7265], ["Nb", 0.5493, 0.3836, 0.8772], ["Ba", 0.5256, 0.9794, 0.6012], ["O", 0.1682, 0.364, 0.577], ["O", 0.6974, 0.3617, 0.7349], ["O", 0.3361, 0.4544, 0.7649], ["O", 0.982, 0.4196, 0.7703], ["Nb", 0.3625, 0.8713, 0.9412], ["O", 0.8468, 0.1617, 0.9633], ["O", 0.9887, 0.0013, 0.5768], ["O", 0.3715, 0.1883, 0.5757], ["Ba", 0.4142, 0.2791, 0.7386], ["O", 0.669, 0.4738, 0.8511], ["O", 0.9976, 0.5006, 0.9636], ["O", 0.3146, 0.868, 0.8211], ["O", 0.4272, 0.4503, 0.8853], ["Nb", 0.926, 0.7645, 0.8667], ["Ba", 0.6412, 0.1976, 0.9344], ["Ba", 0.1516, 0.0069, 0.812], ["Ba", 0.4815, 0.5377, 0.676], ["O", 0.3166, 0.666, 0.9624], ["Ba", 0.1065, 0.3914, 0.7279], ["O", 0.6624, 0.5002, 0.5623], ["Ba", 0.1786, 0.1966, 0.8771], ["O", 0.5781, 0.1892, 0.6327], ["O", 0.6478, 0.7588, 0.7627], ["Ba", 0.7623, 0.4103, 0.6097], ["O", 0.0129, 0.1273, 0.9201], ["Ba", 0.7781, 0.6277, 0.7442], ["O", 0.563, 0.4284, 0.6357], ["Ba", 0.3194, 0.8698, 0.6912], ["O", 0.3508, 0.0058, 0.9225], ["O", 0.408, 0.7285, 0.7856], ["Ba", 0.5562, 0.7279, 0.8788], ["O", 0.0106, 0.4953, 0.69], ["Ba", 0.8275, 0.5916, 0.9369], ["O", 0.082, 0.9238, 0.8808], ["Ba", 0.1101, 0.973, 0.938], ["Ba", 0.7263, 0.9565, 0.723], ["O", 0.7529, 0.1343, 0.5749], ["O", 0.4567, 0.2817, 0.6828], ["O", 0.9518, 0.4984, 0.5746], ["O", 0.6644, 0.3845, 0.9643], ["Ba", 0.1027, 0.493, 0.8679], ["Ba", 0.9553, 0.1723, 0.6043], ["Nb", 0.1565, 0.5608, 0.9424], ["Ba", 0.1379, 0.1144, 0.6812], ["O", 0.3076, 0.1838, 0.9629], ["O", 0.9914, 0.4015, 0.634], ["Ba", 0.3083, 0.9049, 0.8744], ["Ba", 0.4096, 0.4171, 0.5964], ["O", 0.5039, 0.9819, 0.9651], ["O", 0.3633, 0.6934, 0.7311], ["Nb", 0.4555, 0.6331, 0.7525], ["O", 0.761, 0.446, 0.7835], ["O", 0.4317, 0.2006, 0.8655], ["O", 0.8791, 0.8244, 0.8375], ["Nb", 0.4425, 0.228, 0.648], ["O", 0.1888, 0.5508, 0.8203], ["O", 0.7933, 0.7008, 0.8932], ["O", 0.3281, 0.6982, 0.8613], ["O", 0.1406, 0.1726, 0.7322], ["O", 0.1446, 0.3535, 0.9642], ["O", 0.5512, 0.7943, 0.8325], ["Nb", 0.9898, 0.2539, 0.9383], ["O", 0.9297, 0.8795, 0.7254], ["Nb", 0.7922, 0.946, 0.6566], ["O", 0.1603, 0.6937, 0.9206], ["Ba", 0.7515, 0.9189, 0.8008], ["O", 0.2366, 0.9936, 0.7281], ["O", 0.8909, 0.8201, 0.973], ["Ba", 0.1272, 0.3153, 0.7939], ["O", 0.6759, 0.7931, 0.6767], ["O", 0.6774, 0.1515, 0.7815], ["O", 0.8577, 0.0945, 0.6794], ["O", 0.9024, 0.3222, 0.9176], ["Ba", 0.1804, 0.603, 0.5985], ["Ba", 0.4115, 0.4186, 0.9411], ["O", 0.1916, 0.3826, 0.6776], ["Nb", 0.7881, 0.3094, 0.7606], ["O", 0.5377, 0.0168, 0.7126], ["Ba", 0.0043, 0.6186, 0.8004], ["O", 0.7049, 0.9746, 0.629], ["O", 0.4554, 0.8308, 0.9163], ["O", 0.0098, 0.6599, 0.8576], ["O", 0.4162, 0.6951, 0.5747], ["O", 0.1747, 0.4396, 0.9194], ["O", 0.9567, 0.9599, 0.6443], ["Ba", 0.1611, 0.989, 0.6075], ["O", 0.5536, 0.6363, 0.9728], ["Nb", 0.3613, 0.7279, 0.8218], ["Nb", 0.078, 0.9841, 0.7467], ["O", 0.2525, 0.6477, 0.6524], ["O", 0.3107, 0.0287, 0.654], ["O", 0.2889, 0.2358, 0.6321]]}, "definitions": "The barrier for holes is the channel's valence edge less the insulator's, and that for electrons is the insulator's conduction edge less the channel's. By our own rule, the glass's valence edge passes over one filled level for every 20 anions, which in oxides usually puts it 0.2 to 0.7 eV under the highest, and with nitrogen can put it further. Its conduction edge passes over up to as many empty levels that are spread over fewer than ten atoms.", "run_times": ["r²SCAN and HSE06 on the channel's crystal (4 atoms): 11 s on 16 vCPUs (Intel Xeon).", "melt, quench and vibrations of the glass with PET-MAD, 6 runs (98 atoms): 2,192 to 2,291 s each on 4 vCPUs (AMD EPYC).", "r²SCAN relaxation of the glass in the DFT code, 6 runs (98 atoms): 448 to 1,599 s each on 16 vCPUs (AMD EPYC, Intel Xeon).", "levels of the glass in the DFT code, once with HSE06 and twice with dielectric-dependent PBE0, 6 runs (98 atoms): 342 to 1,246 s each on 16 vCPUs (AMD EPYC, Intel Xeon).", "melt and quench of the insulator on the channel with PET-MAD, 10 runs (275 atoms): 850 to 1,820 s each on 16 vCPUs (AMD EPYC, Intel Xeon).", "r²SCAN relaxation of the stack in the DFT code, 10 runs (365 atoms): 582 to 1,491 s each on 16 vCPUs (Intel Xeon)."]}